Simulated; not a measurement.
{"formula": "BaAu3As", "space_group": "I4mm", "property": "orbital make-up of the electronic states", "method": {"name": "r²SCAN, with Löwdin's projections of the states", "program": "our DFT code", "known_error": "In our tests on 61 crystals, our DFT code and VASP agreed within 0.05 eV on a centre and 1 point on a share nine times in ten, but another choice of orbitals often changes a share by 10 to 60% of itself, and typically moves a centre by 0.1 eV, or by 0.3 for an early metal's d and 0.7 for a metal's p."}, "notes": ["Our DFT code projects the states on free atoms' orbitals, made orthogonal by Löwdin's method, and our own script averages over energy, so counts and shares are approximate.", "A shell's centre is the mean energy of the middle 80% of its filled states, over all its element's atoms, and its marks are the means around their 10% and 90% points. Its count includes its share of the bonds, so a formally empty shell has one too.", "Energies are from the Fermi level, and states are counted down to −12 eV, or −17 for Ba 5p, As 4s and As 4p. A shell may have gaps between its marks, so its centre is a mean and needn't be a level. Weight in a distant band can pull a mark far out, and the centre too.", "Densities of states are of both spins, and are converged to about 5%, except beside narrow peaks and in dips. Those at the Fermi level are averaged over about 0.1 eV, so beside a steep edge they take in its tail.", "The rest of the states lies in shells that aren't named, such as most elements' outer s, or in no orbital, as between the atoms. Most metals' empty p shells aren't projected on, so their neighbours' counts and shares take in part of that weight.", "The empty d shell of Ba is projected on for the shares, and not for the counts.", "The d shell of Ba is wide enough to take in part of the neighbours' states, so its weight at the Fermi level can be too high.", "These states are calculated without spin–orbit coupling, which would split Au 5d and Ba 5p."], "values": {"filled_shells": {"Ba 5p": {"electrons_per_atom": 6.0, "centre_eV": -13.78, "lower_mark_eV": -14.0, "upper_mark_eV": -13.2}, "Au 5d": {"electrons_per_atom": 9.7, "centre_eV": -4.51, "lower_mark_eV": -5.8, "upper_mark_eV": -2.9}, "As 4s": {"electrons_per_atom": 1.8, "centre_eV": -11.3, "lower_mark_eV": -12.6, "upper_mark_eV": -3.3}, "As 4p": {"electrons_per_atom": 4.0, "centre_eV": -3.8, "lower_mark_eV": -6.5, "upper_mark_eV": -0.8}}, "states_at_the_fermi_level_per_eV_per_atom": 0.32, "mean_states_per_eV_per_atom_in_ranges_from_the_fermi_level": {"−1.5 to 0 eV": 0.38, "−0.3 to 0 eV": 0.28, "0 to 0.3 eV": 0.37, "0 to 1.5 eV": 0.37}, "shares_at_the_fermi_level_percent": {"Ba 5d": 28, "As 4p": 22, "Au 5d": 12, "As 4s": 3, "the rest": 35}, "states_at_the_fermi_level_per_eV_per_atom_of_its_element": {"Ba 5d": 0.45, "Au 5d": 0.063, "As 4s": 0.051, "As 4p": 0.35}}, "structure": {"cell": {"a": 4.72, "c": 10.591}, "sites": [["Ba", "2a", 0, 0, 0], ["Au", "2a", 0, 0, 0.3914], ["Au", "4b", 0, 0.5, 0.2437], ["As", "2a", 0, 0, 0.6352]], "relaxed_in": "r²SCAN", "starting_structure": "a calculated one from the Alexandria database"}, "ground_state": {"method": "r²SCAN", "program": "our DFT code", "energy_above_hull_meV_per_atom": 62, "magnetic_order": "none"}, "notes_on_the_results": {"notes": ["Within 1.5 eV of the Fermi level the density of states, per eV and atom and averaged over about 0.1 eV, is highest (0.60) at −0.95 eV. Within 1.5 eV of the Fermi level it is lowest (0.17) at −0.40 eV."]}, "run_times": {"this_property": ["Our DFT code, r²SCAN single point with density of states, 2 runs (5 atoms, 8×8×8 k-mesh, 15×15×15 k-mesh for the density of states): 63 to 70 s each on 4 vCPUs (AMD EPYC).", "Of these, the runs added for the analysis of the shells (methods run: r²SCAN) used 4.7 vCPU-minutes.", "Of these, the runs added for the analysis of the Fermi level (methods run: r²SCAN) used 4.2 vCPU-minutes.", "A calculation may also rest on runs that weren't added for it."]}}